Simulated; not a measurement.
{"formula": "Hf3Zr4TaN8", "space_group": "R-3m", "property": "electric field gradients and quadrupole couplings", "method": {"name": "r²SCAN", "program": "dft", "known_error": "In our tests on 74 crystals, 83 quadrupole couplings of various elements lay typically 10% from the measured ones, and within 25% four times in five, though small ones can be far off."}, "notes": ["The gradients are for atoms at rest. Vzz is the tensor's principal value of largest size. A coupling is the size of eQVzz/h, for the isotope's tabulated quadrupole moment Q (Stone, IAEA, INDC(NDS)-0833, 2021). A site's number counts its element's sites in the structure's order.", "Spin–orbit coupling is left out, which can move the gradients at and beside Hf and Ta. In our tests it moved some heavy elements' by next to nothing, and Bi's in Bi₂Se₃ by over half."], "caution": "Some of these results are doubtful; see the notes after them.", "values": {"sites": {"Hf": {"Vzz_1e21_V_per_m2": -1.96, "asymmetry": 0.66, "isotope": "177Hf", "quadrupole_coupling_size_MHz": 159, "highest_NQR_line_MHz": 32.6}, "Zr1": {"Vzz_1e21_V_per_m2": -0.73, "asymmetry": 0.0, "isotope": "91Zr", "quadrupole_coupling_size_MHz": 3.09, "highest_NQR_line_MHz": 0.927}, "Zr2": {"Vzz_1e21_V_per_m2": -0.97, "asymmetry": 0.01, "isotope": "91Zr", "quadrupole_coupling_size_MHz": 4.11, "highest_NQR_line_MHz": 1.23}, "Ta": {"Vzz_1e21_V_per_m2": 0.98, "asymmetry": 0.0, "isotope": "181Ta", "quadrupole_coupling_size_MHz": 74.8, "highest_NQR_line_MHz": 16.0}, "N1": {"Vzz_1e21_V_per_m2": -0.03}, "N2": {"Vzz_1e21_V_per_m2": 0.7, "asymmetry": 0.03, "Vzz_axis": "along its bonds to Ta and Zr", "isotope": "14N", "quadrupole_coupling_size_MHz": 0.344, "highest_NQR_line_MHz": 0.261}}}, "structure": {"cell": {"a": 6.409, "c": 15.767}, "sites": [["Hf", "9d", 0.5, 0, 0.5], ["Zr", "3a", 0, 0, 0], ["Zr", "9e", 0.5, 0, 0], ["Ta", "3b", 0, 0, 0.5], ["N", "6c", 0, 0, 0.2463], ["N", "18h", 0.1659, 0.8341, 0.5794]], "relaxed_in": "r²SCAN", "starting_structure": "a calculated one from the Alexandria database"}, "ground_state": {"method": "r²SCAN", "program": "dft", "energy_above_hull_meV_per_atom": 84, "magnetic_order": "none"}, "notes_on_the_results": {"notes": ["By Löwdin's projections, N1's p orbital along the axis of Vzz holds 1.42 electrons, and the two across it 1.42 each on average; N2's p orbital along the axis of Vzz holds 1.41 electrons, and the two across it 1.43 each on average. These counts move charge from anions to cations, so they compare only between sites with like neighbours, and to about 0.03 electron. In our tests an imbalance of under 0.2 electron followed the gradient poorly.", "At Hf, Zr1, Zr2 and Ta, a coarser mesh of k-points may change the gradient by up to a quarter, or by 0.04 × 10²¹ V/m² where it is small.", "At N1 the asymmetry comes out as 0.00, with Vzz along c, and 14N's coupling and highest NQR line as 0.013 and 0.01 MHz. Only Vzz is given as a value, and it shows only that the gradient is near zero, since in a metal so small a one may be mostly the k-mesh's noise."]}, "run_times": {"this_property": ["r²SCAN single point with electric field gradients, 2 runs (16 atoms): 9 s (1,024 k-points) and 10 s (8×8×8 k-mesh) on 16 vCPUs.", "r²SCAN single point (16 atoms, 11×11×11 k-mesh): 28 s on 16 vCPUs (Intel Xeon).", "Together these used 13 vCPU-minutes."]}}